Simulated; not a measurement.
{"formula": "Li3MnFeO6", "space_group": "C2", "property": "magnetic ground state among collinear orders", "method": {"name": "r²SCAN+U (U = 1.7 eV on Mn and 2.5 eV on Fe)", "program": "dft", "known_error": "On oxides and halides with a U in our tests, it told rightly whether a magnet has a net moment or is an antiferromagnet in 158 of 184, missed measured ordered moments by 0.3 μB on average, and gave an order to 10 of 11 that really have none. Its competing phases and elements may have used any of our builds. Put on one zero, their energies agreed within 0.13 meV per atom in nine of ten, but about one magnetic run in fifty ended in another state."}, "notes": ["The moments are spins alone, and a site's is that within a sphere whose radius is about 0.4 of its atom's shortest bond.", "In our tests on oxides, the gap in r²SCAN with a U missed measured ones by 0.5 eV on average, and was about as often too wide as too narrow."], "caution": "Some of these results are doubtful; see the notes after them.", "structure": {"cell": {"a": 4.837, "b": 8.581, "c": 5, "beta": 107.56}, "sites": [["Li", "2a", 0, 0, 0], ["Li", "2a", 0, 0.3197, 0], ["Li", "2b", 0, 0.1655, 0.5], ["Mn", "2b", 0, 0.5011, 0.5], ["Fe", "2b", 0, 0.8283, 0.5], ["O", "4c", 0.2169, 0.6677, 0.7126], ["O", "4c", 0.2423, 0.9775, 0.7188], ["O", "4c", 0.2509, 0.8494, 0.2833]], "relaxed_in": "r²SCAN+U (U = 1.7 eV on Mn and 2.5 eV on Fe)", "starting_structure": "a calculated one from the Open Quantum Materials Database"}, "values": {"magnetic_order": "ferrimagnetic", "kind_of_order_is_decided_in_this_method": true, "net_moment_μB_per_formula_unit": 0.0, "site_moments_μB": {"Mn": 2.57, "Fe": -2.68}, "list_of_orders": [{"order": "spins opposed in all of the Fe–Mn pairs at 2.80 Å, all at 2.83 Å and all of the Mn–Mn pairs at 5.00 Å", "energy_meV_per_magnetic_atom": -15.0}, {"order": "the ground state's order (spins opposed in all of the Fe–Mn pairs at 2.80 Å, all at 2.83 Å and none of the Mn–Mn pairs at 5.00 Å)", "energy_meV_per_magnetic_atom": -15.0}, {"order": "spins opposed in all of the Fe–Mn pairs at 2.80 Å, half at 2.83 Å and none of the Mn–Mn pairs at 5.00 Å", "energy_meV_per_magnetic_atom": -8.0}, {"order": "parallel spins", "energy_meV_per_magnetic_atom": 0}]}, "ground_state": {"method": "r²SCAN+U", "program": "dft", "energy_above_hull_meV_per_atom": 68}, "notes_on_the_results": {"notes": ["By their coarse meshes of k-points, the list's energies can be several meV off.", "Spins are opposed in all of the Fe–Mn pairs at 2.81 Å and in all at 2.84 Å.", "This is the lowest state found from 18 collinear starts. The list's distances and energies, per Mn or Fe atom, are from rougher runs with fewer k-points, on the structure relaxed from parallel spins. With the two compared states relaxed and with the full k-points, this state lies 16.9 meV per Mn or Fe atom below parallel spins. The list leaves out further states, from −7.5 up."]}}